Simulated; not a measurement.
{"formula": "NbV6Mo", "space_group": "Amm2", "property": "electric field gradients and quadrupole couplings", "method": {"name": "r²SCAN", "program": "dft", "known_error": "In our tests on 74 crystals, none a known magnet or with a U, 83 quadrupole couplings lay typically 10% from the measured ones, but small ones can be far off, and in four salts with nearly degenerate d orbitals Fe's Mössbauer splittings were mostly 1.6 to 3 times too large."}, "notes": ["The gradients are for atoms at rest. Vzz is the tensor's principal value of largest size. A coupling is the size of eQVzz/h, for the isotope's tabulated quadrupole moment Q (Stone, IAEA, INDC(NDS)-0833, 2021). A site's number counts its element's sites in the structure's order.", "The gradients are those of the magnetic state, whose order, uneven filling of the orbitals or slight distortion can give a site a gradient or an asymmetry that the structure's symmetry forbids. Where it makes a site's atoms differ, the largest is given. An NQR line leaves out the hyperfine field of that order, which would split it.", "The remaining notes are on the crystal's structure and ground state.", "r²SCAN can give a metal moments that are too large, or that the real one lacks, and can choose the wrong order."], "caution": "Some of these results are doubtful; see the notes after them.", "values": {"sites": {"Nb": {"Vzz_1e21_V_per_m2": 3.12, "asymmetry": 0.43, "Vzz_axis": "along b", "isotope": "93Nb", "quadrupole_coupling_size_MHz": 24.2, "highest_NQR_line_MHz": 3.97}, "V1": {"Vzz_1e21_V_per_m2": 1.16, "asymmetry": 0.85, "isotope": "51V", "quadrupole_coupling_size_MHz": 1.46, "highest_NQR_line_MHz": 0.288}, "V2": {"Vzz_1e21_V_per_m2": 0.18, "asymmetry": 0.66, "isotope": "51V", "quadrupole_coupling_size_MHz": 0.231, "highest_NQR_line_MHz": 0.047}, "V3": {"Vzz_1e21_V_per_m2": 0.93, "asymmetry": 0.41, "isotope": "51V", "quadrupole_coupling_size_MHz": 1.17, "highest_NQR_line_MHz": 0.247}, "V4": {"Vzz_1e21_V_per_m2": -0.54, "asymmetry": 0.87, "isotope": "51V", "quadrupole_coupling_size_MHz": 0.675, "highest_NQR_line_MHz": 0.133}, "Mo": {"Vzz_1e21_V_per_m2": -1.24, "asymmetry": 0.27, "isotope": "95Mo", "quadrupole_coupling_size_MHz": 0.657, "highest_NQR_line_MHz": 0.194}}}, "structure": {"cell": {"a": 4.354, "b": 8.563, "c": 6.15}, "sites": [["Nb", "2a", 0, 0, 0], ["V", "2a", 0, 0, 0.5006], ["V", "2b", 0.5, 0, 0.2562], ["V", "4d", 0, 0.2449, 0.2504], ["V", "4e", 0.5, 0.2465, 0.4994], ["Mo", "2b", 0.5, 0, 0.7446]], "relaxed_in": "r²SCAN", "starting_structure": "a calculated one from the Alexandria database"}, "ground_state": {"method": "r²SCAN", "program": "dft", "energy_above_hull_meV_per_atom": 60, "magnetic_order": "antiferromagnetic"}, "notes_on_the_results": {"notes": ["By Löwdin's projections, Nb's d orbitals hold 4.62 electrons, and dxy + dx²−y² − (dxz + dyz)/2 − dz² is −0.05, with z along the axis of Vzz. These counts move charge from anions to cations, so they compare only between sites with like neighbours, and to about 0.03 electron. A positive imbalance makes Vzz more positive, but uneven p orbitals, which aren't counted, often outweigh it.", "At V1, V2, V3, V4 and Mo, a coarser mesh of k-points may change the gradient by up to a quarter, or by 0.04 × 10²¹ V/m² where it is small.", "Where the asymmetry is near 1, Vzz's sign and axis say little."]}, "run_times": {"this_property": ["r²SCAN single point with electric field gradients, 2 runs (16 atoms, spin-polarised): 3.0 min (384 k-points) and 4.8 min (864 k-points) on 16 vCPUs (AMD EPYC).", "r²SCAN single point (16 atoms, 384 k-points, spin-polarised): 4.0 min on 16 vCPUs (AMD EPYC).", "Together these used 3.1 vCPU-hours."]}}